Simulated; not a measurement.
{"formula": "La4InSbS9", "space_group": "P4_12_12", "property": "a calculation that gave no result", "of": "relaxed structure and ground state", "method": {"name": "PBE", "program": "VASP 6.6.1", "in_general": "The crystal is relaxed with density functional theory in VASP, a plane-wave PAW code, using PBE, a GGA functional, with spin. DFT starts from a learned potential's guess (PET-MAD or PET-OMat) where that lies near the starting structure, and from the starting structure too where the guess goes far. A few collinear magnetic orders are tried wherever a moment survives, and the relaxation keeps the starting symmetry unless such an order lowers it. All this is at 0 K, for perfectly ordered crystals, without zero-point energy, spin–orbit coupling, a Hubbard U or long-range dispersion forces. VASP gives the energies, forces and stresses, and our own optimiser moves the atoms and the cell, with the stress corrected for the finite cutoff."}, "notes": ["Its times may leave out other runs that it had begun."], "structure": {"relaxed_in": null, "starting_structure": "a measured one from the Crystallography Open Database", "before_relaxation": {"space_group": "P4_12_12", "cell": {"a": 10.273, "c": 28.312}, "sites": [["La", "8b", 0.003, 0.2319, 0.1991], ["La", "8b", 0.0104, 0.3518, 0.0524], ["La", "8b", 0.0558, 0.729, 0.9082], ["La", "8b", 0.0597, 0.2759, 0.9116], ["In", "8b", 0.0129, 0.7966, 0.0472], ["Sb", "8b", 0.0072, 0.1386, 0.6942], ["S", "4a", 0.1834, 0.1834, 0], ["S", "4a", 0.8107, 0.8107, 0], ["S", "8b", 0.002, 0.6059, 0.0987], ["S", "8b", 0.0032, 0.4964, 0.7182], ["S", "8b", 0.0053, 0.986, 0.1022], ["S", "8b", 0.0075, 0.1763, 0.7883], ["S", "8b", 0.017, 0.8143, 0.8001], ["S", "8b", 0.1757, 0.7026, 0.6264], ["S", "8b", 0.1895, 0.2988, 0.1275], ["S", "8b", 0.194, 0.7945, 0.5035]]}}, "notes_on_the_results": {"notes": ["It was stopped before it finished."]}, "run_times": {"this_calculation": ["The learned potential PET-MAD, first guess at the structure, which DFT may not use (120 atoms): 14 s on 4 vCPUs (Intel Xeon).", "VASP, PBE single point (120 atoms, 4 k-points, spin-polarised, light settings): 5.0 h on 32 vCPUs (AMD EPYC).", "The learned potential PET-OMat, finite-difference Hessian to precondition DFT's relaxation (120 atoms): 35 s on 4 vCPUs (AMD EPYC).", "VASP, PBE relaxation, unfinished (120 atoms, 4 k-points): 5.0 h on 32 vCPUs (AMD EPYC).", "Together these used 320 vCPU-hours."]}}